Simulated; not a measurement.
{"material": "amorphous Hf₇₀La₃₀ oxynitride with 31% N", "nominal_atomic_percent": {"Hf": 26.91, "La": 11.53, "N": 19.08, "O": 42.48}, "how_its_cells_were_made": "The learned potential PET-MAD-S 1.6 cooled 6 melts of about 102 atoms (starting temperature 4400 to 4500 K) at 97 to 99 K/ps, with its pressure corrected to DFT's, to 45% of their starting temperature, and then to 300 K in a few ps. VASP, in r²SCAN+rVV10 without spin, then relaxed each glass's atoms and volume at 0 K. Springs kept the hot anions from pairing. So fast a quench leaves more disorder than a real glass has, and the composition may really crystallise or unmix.", "cell": "Number 3 of 6. One cell's values scatter about the glass's.", "atoms_in_the_cell": {"Hf": 28, "La": 12, "N": 20, "O": 44}, "structure": {"method": "A learned potential's quench, last relaxed in r²SCAN+rVV10 by our DFT code.", "cubic_cell_side_angstrom": 11.439, "positions_angstrom": {"Hf": [[10.77, 7.34, 1.78], [3.53, 11.28, 3.97], [0.89, 4.48, 7.63], [4.0, 10.46, 7.26], [6.64, 0.38, 5.96], [5.09, 6.71, 0.33], [9.76, 8.32, 5.45], [4.72, 1.3, 9.38], [1.14, 6.84, 4.53], [7.2, 4.08, 1.18], [7.23, 3.4, 9.56], [7.13, 5.66, 6.49], [1.68, 1.88, 10.11], [8.71, 10.88, 3.38], [8.01, 8.96, 0.37], [0.78, 10.24, 4.82], [6.16, 8.72, 5.49], [4.18, 4.53, 9.83], [8.01, 6.53, 3.05], [10.08, 4.98, 5.2], [10.24, 2.59, 10.02], [0.57, 8.47, 7.86], [2.27, 8.47, 1.78], [2.49, 10.17, 9.92], [1.31, 3.31, 4.45], [7.26, 2.81, 3.91], [7.9, 0.81, 0.27], [1.3, 0.86, 7.16]], "La": [[6.38, 8.69, 9.11], [4.65, 5.74, 3.69], [4.11, 3.08, 6.4], [9.63, 6.11, 9.29], [0.03, 11.1, 0.92], [9.53, 10.76, 8.79], [3.8, 6.85, 7.24], [9.67, 2.0, 6.4], [3.56, 2.63, 2.02], [1.18, 4.79, 0.3], [10.25, 2.9, 2.17], [5.09, 10.53, 0.58]], "N": [[6.12, 8.44, 0.1], [10.26, 6.78, 4.0], [2.62, 0.6, 8.7], [8.7, 3.63, 11.08], [3.43, 2.7, 10.59], [0.58, 8.45, 5.76], [6.33, 1.58, 10.65], [8.1, 1.03, 4.51], [0.4, 8.83, 1.01], [6.69, 6.91, 4.54], [10.67, 3.14, 4.44], [1.56, 2.74, 6.56], [2.53, 11.13, 5.9], [0.76, 5.16, 5.48], [8.44, 4.54, 2.84], [0.49, 3.77, 9.56], [2.19, 9.89, 3.25], [4.58, 10.55, 9.55], [7.61, 10.69, 1.61], [8.85, 7.98, 1.9]], "O": [[5.99, 4.65, 10.95], [7.76, 10.52, 10.36], [9.0, 6.57, 6.35], [10.34, 4.34, 7.2], [11.25, 1.23, 8.65], [2.97, 4.78, 8.16], [3.04, 6.76, 4.96], [10.42, 9.77, 3.99], [5.71, 3.54, 2.58], [5.21, 5.11, 6.16], [6.27, 7.43, 7.13], [1.3, 6.74, 2.48], [8.21, 0.35, 7.2], [8.73, 2.47, 8.65], [6.49, 6.03, 1.69], [2.63, 8.97, 8.16], [8.6, 8.0, 10.02], [10.03, 8.78, 7.49], [2.0, 0.21, 11.29], [3.15, 9.14, 0.09], [3.42, 5.34, 0.14], [0.25, 2.26, 0.2], [8.06, 9.5, 5.01], [7.58, 5.13, 8.44], [10.71, 6.03, 0.28], [0.45, 9.86, 9.35], [1.23, 3.67, 2.38], [5.78, 2.11, 5.09], [8.0, 3.98, 5.53], [4.23, 8.81, 6.08], [5.03, 0.91, 7.32], [5.43, 10.65, 4.68], [9.75, 0.73, 10.9], [11.19, 0.01, 6.13], [5.33, 3.24, 8.63], [4.03, 7.35, 1.94], [4.73, 6.65, 9.63], [2.33, 1.48, 3.78], [4.37, 0.52, 2.26], [10.15, 0.56, 2.51], [7.8, 2.17, 1.87], [6.18, 10.07, 7.12], [0.52, 6.58, 8.35], [3.33, 3.89, 4.22]]}}, "density": {"method": "The volume that VASP's r²SCAN+rVV10 gave after the learned potential's quench.", "known_error": "It was 4% from the measured density (root mean square) in 45 oxide glasses and dense films.", "g_per_cm3": 8.49}, "thermal_conductivity": {"method": "Calculated by the harmonic theory of Allen and Feldman, in r²SCAN+rVV10 without spin, by our plane-wave PAW DFT code. That relaxed the cell's atoms again at its volume, to 0.003 eV/Å, and found its force constants by perturbation theory, at 500 eV and Γ. They were interpolated to 4×4×4 wavevectors, with the long-ranged forces of the Born charges. A mode's diffusivity sums its couplings to the others by the heat flux, and we gave that sum's delta function a Gaussian's standard deviation of 0.95 meV, which is four spacings of the lower half of the modes. The modes have Bose–Einstein statistics, and the structure is frozen at every temperature. Anharmonicity, the long free paths of sound waves, any electrons' heat and a film's interfaces are left out.", "known_error": "It usually reads low, and it failed its check on films. For about 55 bulk oxide glasses at room temperature, it gave a median 0.8 of the measured value, and 0.65 to 1.1 for eight in ten. About a quarter of those were measured as diffusivities, which we multiplied by our own heat capacities. For 19 oxide and nitride films the median was 0.8 too, but that range was 0.5 to 1.6, and it predicted the changes between one laboratory's films no better than assuming none. In–Zn and In–Ga–Zn oxides read 0.45 to 0.75, and no oxide of Hf or Zr could be checked. Other temperatures are nearly unchecked, and the cold values can be much lower still, as Si₃N₄'s was at 100 K.", "at_300_k_w_per_m_k": 0.768, "along_x_y_and_z_at_300_k_w_per_m_k": [0.829, 0.776, 0.7], "by_temperature_w_per_m_k": {"100 K": 0.413, "150 K": 0.548, "200 K": 0.647, "250 K": 0.718, "300 K": 0.768, "400 K": 0.83, "500 K": 0.863, "600 K": 0.883}}, "dielectric_response": {"method": "Perturbation theory in r²SCAN+rVV10 by our DFT code, on a shifted 2×2×2 mesh, with the ions' part from the harmonic modes at Γ. One soft mode can dominate that part in a cell.", "known_error": "These weren't themselves checked against measurements. In 356 oxide cells both constants were a median 2% above those of a method in VASP, whose static constant erred by about 25% against measured oxides. That one was 1.6 to 1.8 times too high for five of nine films with much La or Zr, and only 0.4 to 0.6 of the four highest measured constants, those of Nb₂O₅, SrTa₂O₆, LaLuO₃ and a bismuth borate.", "electronic_dielectric_constant": 5.15, "static_dielectric_constant": 23.3, "mean_born_charges_e": {"Hf": 4.68, "La": 4.29, "N": -3.22, "O": -2.68}}, "run_times": ["r²SCAN+rVV10 relaxation, perturbation theory with a field and Allen–Feldman sums in our DFT code (104 atoms): 1,175 s on 16 vCPUs (AMD EPYC)."]}